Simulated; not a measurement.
{"formula": "Sr2MgAg3", "space_group": "Cm", "property": "Bader charges", "method": {"name": "r²SCAN, with Bader's analysis of the density", "program": "our DFT code", "known_error": "In our tests on over 100 crystals, our DFT code's and VASP's mean charges of an element differed by 0.01 e in the median, and by about 0.3 e at most, in perchlorates, where our DFT code's match a calculation with all the electrons."}, "notes": ["Sites are numbered by element in the order of the structure's list, and are given only where an element's atoms differ by 0.05 e or more.", "A Bader charge is not an oxidation state: in a salt it's usually smaller, and in an alloy it also counts how the atoms share the space.", "Our own script averages the atoms' charges, and gives any maximum of the density on a bond between two like atoms of a non-metal or metalloid to those atoms.", "Electrons between the atoms, as in an electride, count as an atom's unless the density has a maximum there."], "structure": {"cell": {"a": 11.306, "b": 4.806, "c": 7.89, "beta": 131.73}, "sites": [["Sr", "2a", 0, 0, 0], ["Sr", "2a", 0.1066, 0, 0.6122], ["Mg", "2a", 0.3859, 0, 0.2152], ["Ag", "2a", 0.3931, 0, 0.5931], ["Ag", "2a", 0.7116, 0, 0.4013], ["Ag", "2a", 0.715, 0, 0.0209]], "relaxed_in": "r²SCAN", "starting_structure": "a calculated one from the Alexandria database"}, "values": {"mean_charges_e": {"Sr": 1.32, "Mg": 1.0, "Ag": -1.21}, "charges_of_unlike_sites_e": {"Ag1": -1.0, "Ag2": -1.08, "Ag3": -1.55}, "mean_basin_volumes_Å3": {"Sr": 21.6, "Mg": 13.6, "Ag": 34.4}}, "ground_state": {"method": "r²SCAN", "program": "our DFT code", "energy_above_hull_meV_per_atom": 34, "magnetic_order": "none"}, "run_times": {"this_property": ["Our DFT code, r²SCAN single point with Bader charges (6 atoms, 560 k-points): 42 s on 4 vCPUs (AMD EPYC)."]}}